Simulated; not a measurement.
{"formula": "ZnAl5", "space_group": "P4/mmm", "property": "plasma frequency and Fermi velocity", "method": {"name": "r²SCAN", "program": "The DFT code and BoltzTraP2 26.3.1", "known_error": "In our tests on 28 metals, its plasma frequencies missed the measured ones by 13% in the median and were mostly too high, most of all in the magnets Fe and FeSn, at 1.7 and 2.6 times the measured."}, "notes": ["BoltzTraP2 interpolated the bands from 1356 irreducible k-points. The sums over the Fermi surface are at 300 K, without spin–orbit coupling. The plasma frequency is Drude's, unscreened. All electrons are taken to have one mean free path λ, which isn't calculated. Correlations that make electrons heavier are left out."], "structure": {"cell": {"a": 2.813, "c": 11.905}, "sites": [["Zn", "1a", 0, 0, 0], ["Al", "1d", 0.5, 0.5, 0.5], ["Al", "2g", 0, 0, 0.3317], ["Al", "2h", 0.5, 0.5, 0.1622]], "relaxed_in": "r²SCAN", "starting_structure": "a calculated one from the Alexandria database"}, "values": {"plasma_frequency_eV": 10.72, "rms_fermi_velocity_1e5_m_per_s": 14.9, "resistivity_times_mean_free_path_1e-16_ohm_m2": 6.76, "lowest_plasma_frequency_eV": 10.14, "highest_plasma_frequency_eV": 11.01, "resistivity_times_mean_free_path_along_best_axis_1e-16_ohm_m2": 6.53, "resistivity_times_mean_free_path_along_worst_axis_1e-16_ohm_m2": 7.27}, "ground_state": {"method": "r²SCAN", "program": "dft", "energy_above_hull_meV_per_atom": 14, "magnetic_order": "none"}, "notes_on_the_results": {"notes": ["The plasma frequency is 11.01 eV in the ab plane and 10.14 along c, with a root mean square of 10.72. On their own k-mesh, these sums have 0.31 states per eV and atom at the Fermi level.", "The resistivity times λ is 6.53 × 10⁻¹⁶ Ω m² in the ab plane and 7.27 along c, with a harmonic mean of 6.76."]}, "run_times": {"this_property": ["r²SCAN single point with band energies, 5 runs (6 atoms, 484 k-points): from 8 s (bands at 90 k-points) to 10 s (bands at 320 k-points) on 4 vCPUs (AMD EPYC), summing to 44 s.", "r²SCAN single point with band energies, 2 runs (6 atoms, 484 k-points): 6 s (bands at 507 k-points) and 8 s (bands at 1,356 k-points) on 16 vCPUs (AMD EPYC).", "BoltzTraP2, band interpolation and Boltzmann transport, 4 runs (6 atoms, 7 bands): from 11 s (90 irreducible k-points) to 21 s (1,356 irreducible k-points) on 4 vCPUs (AMD EPYC), summing to 59 s.", "Together these used 11 vCPU-minutes."]}}